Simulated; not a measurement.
{"formula": "K2CuSnCl5", "space_group": "Cmc2_1", "property": "Mössbauer parameters", "of": {"nucleus": "119Sn"}, "method": {"name": "r²SCAN+rVV10", "program": "dft", "known_error": "In our tests its isomer shifts missed 27 measured ones by 0.12 mm/s on average, and its splittings were typically a quarter off, and too large for tin(II)."}, "notes": ["The parameters are for atoms at rest. Velocities are for the γ ray of 23.87 keV. The splitting has the sign of eQVzz, for the excited level's tabulated quadrupole moment Q of −132 mb (Stone, IAEA, INDC(NDS)-0833, 2021).", "The isomer shift is against CaSnO₃ or SnO₂, from the density at the nucleus by a straight line that is fitted to the measured shifts of 27 sites. How well it ranks similar crystals hasn't been tested.", "Spin–orbit coupling is left out, which can move the gradients at and beside Sn. In our tests it moved some heavy elements' by next to nothing, and Bi's in Bi₂Se₃ by over half.", "The remaining notes are on the crystal's structure and ground state.", "r²SCAN binds monovalent Cu in halides too weakly against divalent Cu and the metal, by 0.3 to 0.5 eV for each Cu atom in our tests against measurement. So it makes the real CuCl, CuBr and CuI unstable, and halides with less Cu too stable.", "r²SCAN+rVV10 puts Cu's and Ag's filled d levels too high, so such a compound's gap is typically 1 to 2 eV too narrow, and can close.", "With spin–orbit coupling a gap in r²SCAN+rVV10 is usually too narrow, so it needn't be nearer the real one than the gap without."], "caution": "The crystal's structure or ground state is in some doubt; see the notes after the results.", "structure": {"cell": {"a": 4.046, "b": 17.84, "c": 12.711}, "sites": [["K", "4a", 0, 0.1311, 0], ["K", "4a", 0, 0.1048, 0.3855], ["Cu", "4a", 0, 0.4794, 0.1977], ["Sn", "4a", 0, 0.1938, 0.7083], ["Cl", "4a", 0, 0.0188, 0.6174], ["Cl", "4a", 0, 0.3073, 0.055], ["Cl", "4a", 0, 0.2756, 0.3589], ["Cl", "4a", 0, 0.3392, 0.6896], ["Cl", "4a", 0, 0.5248, 0.8735]], "relaxed_in": "r²SCAN+rVV10", "starting_structure": "a calculated one from the Alexandria database"}, "values": {"sites": {"Sn": {"isomer_shift_mm_per_s": 4.05, "quadrupole_splitting_mm_per_s": 0.65, "Vzz_1e21_V_per_m2": -7.81, "asymmetry": 0.23, "Vzz_axis": "towards a neighbouring Cl"}}}, "ground_state": {"method": "r²SCAN+rVV10", "program": "dft", "energy_above_hull_meV_per_atom": 48, "magnetic_order": "none"}, "notes_on_the_results": {"notes": ["By Löwdin's projections, Sn's valence shell holds 1.90 s and 1.42 p electrons, of which the p orbital along the axis of Vzz holds 0.51 electrons, and the two across it 0.45 each on average. These counts move charge from anions to cations, so they compare only between sites with like neighbours, and to about 0.03 electron. In our tests an imbalance of under 0.2 electron followed the gradient poorly. In a few test crystals an s electron was worth about +3.6 mm/s of shift, and a p electron −0.4.", "The remaining notes are on the crystal's structure and ground state.", "The crystal's relaxation moved far from the starting structure."]}, "run_times": {"this_property": ["r²SCAN+rVV10 single point with electric field gradients (18 atoms, 120 k-points): 13 s on 16 vCPUs (AMD EPYC).", "r²SCAN+rVV10 single point (18 atoms, 120 k-points): 18 s on 16 vCPUs (AMD EPYC).", "Together these used 8.3 vCPU-minutes."]}}